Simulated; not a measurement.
{"step": "CHCO* → CH* + CO*", "face": "RuAl(110)", "about": "Part of a network of reactions for the thermal atomic layer deposition of RuAl on itself. The slab was cut from the crystal at rev-vdW-DF2's lattice (a = 2.993 Å), and is 6.3 Å thick, with its lowest 50% of atoms held and Al and Ru outermost. In rev-vdW-DF2 its surface energy is 42% above that of the lowest face that was tried, (100), at chemical potentials midway between those of the film's equilibria with its two neighbouring solids. In rev-vdW-DF2's tests of this slab with Cl, CO and an adatom, a finer k-mesh than the energies' moved an energy of adsorption by up to 0.007 eV (0.4%), a wider cell (where the site was the same) by 0.01 eV (0.6%), and more held layers by 0.05 eV (2.7%), where the percentages are of those energies' mean size. The clean slab has no moment in rev-vdW-DF2, but r²SCAN+rVV10 has a magnetic state that is 1 meV an atom lower, which isn't used.", "method": "Plane-wave PAW DFT in our DFT code. rev-vdW-DF2 made the structures and vibrations, from starts that learned potentials proposed, and r²SCAN+rVV10, optB88-vdW and RPBE are single points on those structures. optB88-vdW is close kin to rev-vdW-DF2, so their agreement shows little, and RPBE has no dispersion, so it binds large fragments too weakly. A star marks what is adsorbed. Each fragment is alone in its cell on a clean face, where a film that grows is crowded and rough. Energies are electronic, with no zero-point energy unless they say so. The slab is Al32Ru32, with its lowest 32 atoms held, in a cell of 1.01 nm² by 22.5 Å, with a dipole correction. Its k-mesh is 2×2 shifted for structures and 3×3 for energies, which are extrapolated from a Gaussian smearing of 0.2 eV. Each energy had a search for lower electronic states. rev-vdW-DF2's also tested for a magnet, and the other methods have spin only where it found one. Wavenumbers are with the slab held still, so by the reduced mass the stretch of a bond to one of its atoms is too low, by up to about half where that atom is much the lighter. Reactants and products are each at their lowest found, and apart, from runs that aren't among those timed here. Atoms count as bonded within 1.22 times the sum of their covalent radii plus 0.1 Å, and hollows of different stacking aren't told apart.", "search": "The learned potential PET-MAD began 18 scans and 40 guesses with the bonds half made, and refined the lowest, which it also tried at 24 other places. Another learned potential climbed from 32 copies of the lowest tops. DFT tried 2 of the lowest paths, and a lower one may exist. Moves between sites and conformers are taken to be faster than the step. One calculator jumped between all these structures, which is the likely cause of any warning on its trajectory's energy.", "known_errors": ["Against 15 barriers of small molecules on Ru, Rh, Ir and NiAl, derived from measurements (three are those of functionals that match molecular beams, one of them RPBE), the mean absolute error was 0.41 eV (46% of the mean size) in rev-vdW-DF2, 0.50 (55%) in r²SCAN+rVV10, 0.35 (39%) in optB88-vdW and 0.16 (18%) in RPBE. On average rev-vdW-DF2 put the 7 from the gas 0.56 eV (77%) too low, the 5 splittings on the surface 0.29 eV (31%) too low and the 3 recombinations 0.28 eV (22%) too high. In rev-vdW-DF2, 29 differences between them of over 0.2 eV (0.87 on average) were 58% off, and 86% had the right sign. So rev-vdW-DF2 missed our pass mark (0.2 eV and 25%, with differences under 50% off and 85% right in sign). RPBE met it. Trends between faces are barely tested. No measured case had a halogen, a precursor or a large ligand, or was on Mo or a silicide.", "A random 162 steps were searched again on PET-MAD alone, about three times as hard and from another seed. In rev-vdW-DF2 its top was over 0.1 eV lower (about 14% of a typical barrier) in 24, and that much higher in 11. Only 10 of the lower ones were converged saddles that lead to the products, and those were at most 0.5 eV lower.", "As a test of the program alone, VASP made r²SCAN+rVV10 single points on the same structures for 1099 steps of smaller fragments without spin. Its barriers differed from our DFT code's by a mean 0.004 eV (0.6% of their mean size), and by at most 0.03."], "outcome": "The top is a saddle that was converged on DFT's forces, with a negative curvature along its mode. DFT relaxations from its two sides gave the structures before and after it. Those could stop at 0.05 eV/Å, so either may be a shelf and no true minimum.", "top_above_the_reactants_eV": {"rev-vdW-DF2": 0.4, "r²SCAN+rVV10": 0.47, "optB88-vdW": 0.41, "RPBE": 0.19, "range": "0.28 eV, 76% of their mean size (0.07 eV without RPBE)"}, "reaction_energy_eV": {"rev-vdW-DF2": -1.23, "r²SCAN+rVV10": -1.31, "optB88-vdW": -1.24, "RPBE": -1.5, "range": "0.27 eV, 20% of their mean size (0.08 eV without RPBE)", "signs": "agree"}, "rates": {"about": "By transition-state theory, at kT/h over the highest in free energy of the top and the two sides, with no tunnelling, diffusion or count of equivalent paths. Where two fragments meet, a constant is per site, and is to be multiplied by both coverages. The adsorbate's atoms vibrate harmonically on a rigid slab, with imaginary modes and those under 50 cm⁻¹ raised to that, which understates the entropy of what is loosely bound.", "°C": [200, 300, 400], "forward": {"rev-vdW-DF2_zero_point_change_to_the_top_eV": -0.05, "rev-vdW-DF2_prefactor_over_the_top_at_300_°C_per_s": "2.7e+13", "log10_rate_constant_per_s": {"rev-vdW-DF2": [9.6, 10.3, 10.8], "r²SCAN+rVV10": [8.9, 9.7, 10.3], "optB88-vdW": [9.5, 10.3, 10.8], "RPBE": [11.8, 12.2, 12.4], "range": [2.9, 2.5, 2.1], "range_without_RPBE": [0.7, 0.6, 0.5]}}, "backward": {"rev-vdW-DF2_zero_point_change_to_the_top_eV": -0.01, "rev-vdW-DF2_prefactor_over_the_top_at_300_°C_per_s": "1.5e+12", "log10_rate_constant_per_s": {"rev-vdW-DF2": [-5.1, -2.1, 0.1], "r²SCAN+rVV10": [-6.7, -3.4, -1.1], "optB88-vdW": [-5.2, -2.2, 0.0], "RPBE": [-5.7, -2.6, -0.4], "range": [1.6, 1.3, 1.2], "range_without_RPBE": [1.6, 1.3, 1.2]}}}, "in_rev-vdW-DF2": {"apart": {"CHCO*": "C to 1 Al and 2 Ru (×2); O to 1 Al", "CH*": "C to 2 Al and 2 Ru", "CO*": "C to 1 Ru"}, "along_the_path": {"before": {"eV_against_the_top_on_the_structures_mesh": -0.24, "parting_C1–C3_Å": 1.44, "bonded": "C to 1 Al and 2 Ru; C to 1 Ru"}, "top": {"eV_against_the_top_on_the_structures_mesh": 0.0, "parting_C1–C3_Å": 1.7, "bonded": "C to 1 Al and 2 Ru; C to 1 Ru"}, "after": {"eV_against_the_top_on_the_structures_mesh": -1.37, "parting_C1–C3_Å": 2.92, "bonded": "C to 1 Al and 2 Ru; C to 2 Ru"}}, "at_the_top": {"bonds_to_the_slab_Å": {"C1–Ru(s)": [2.0, 2.15], "C1–Al(s)": [2.14], "C3–Ru(s)": [1.93]}, "own_bonds_Å": {"C1–H2": 1.1, "C1–C3": 1.7, "C3–O4": 1.18}, "bader_charge_e": -0.94, "bader_charges_e": {"C1": -0.79, "H2": 0.09, "C3": 0.84, "O4": -1.08}, "work_function_eV": {"clean": 4.91, "with_it": 5.21}, "d_band_centre_of_the_bonded_atoms_when_clean_eV": -0.83, "largest_move_of_a_slab_atom_Å": 0.14, "wavenumbers_cm-1": "505i 58 148 295 384 417 462 566 601 955 1798 2955", "structure_Å": "C1 0.00 0.00 1.39; H2 -0.62 0.22 2.28; C3 1.52 0.47 1.97; O4 1.91 0.39 3.09; Al(s) -1.22 1.05 -0.02; Ru(s) 1.46 0.94 0.11; Ru(s) -0.30 -1.47 0.06"}}, "run_times": ["a search for a fragment's poses with the learned potential PET-MAD (68 atoms): 364 s on 16 vCPUs (Intel Xeon).", "a search for a step's saddles with the learned potential PET-MAD (68 atoms): 860 s on 16 vCPUs (AMD EPYC).", "rev-vdW-DF2 search for a saddle and its ends in our DFT code, with the learned potential PET-MAD choosing the steps (68 atoms): 247 s on 16 vCPUs (AMD EPYC).", "rev-vdW-DF2 relaxation of a slab in our DFT code (64 atoms): 22 s on 16 vCPUs (AMD EPYC).", "rev-vdW-DF2 single point on a slab in our DFT code, with a search for lower electronic states, 3 runs (64 to 68 atoms): 40 to 566 s each on 16 vCPUs (Intel Xeon).", "r²SCAN+rVV10 single point on a slab in our DFT code, with a search for lower electronic states, 2 runs (64 to 68 atoms): 60 to 96 s each on 16 vCPUs (AMD EPYC).", "optB88-vdW single point on a slab in our DFT code, with a search for lower electronic states, 2 runs (64 to 68 atoms): 47 to 61 s each on 16 vCPUs (AMD EPYC, Intel Xeon).", "RPBE single point on a slab in our DFT code, with a search for lower electronic states, 2 runs (64 to 68 atoms): 22 to 26 s each on 16 vCPUs (AMD EPYC, Intel Xeon).", "searches for saddles and their ends with a learned potential, and not DFT (68 atoms): 14 s on one shared H100.", "rev-vdW-DF2 force constants of an adsorbate by finite differences in our DFT code (68 atoms): 393 s on 16 vCPUs (Intel Xeon)."]}